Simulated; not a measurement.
{"formula": "Na3Tl3PuBr8", "space_group": "R-3m", "property": "magnetic ground state among collinear orders", "method": {"name": "r²SCAN+U (U = 1 eV on Pu)", "program": "dft", "known_error": "Our tests don't give its error for the magnetic order of a compound of Np or Pu, and it can choose the wrong order, or give one to a crystal that really has none."}, "notes": ["The moments are spins alone, and a site's is that within a sphere whose radius is about 0.4 of its atom's shortest bond.", "The values with spin–orbit coupling rest on a further run, with no atom moved and the spins started along c. All the others leave it out. A small change in an actinide's spin doesn't show that the coupling matters little.", "The moments on plutonium are the spins alone, without the orbital moment, which opposes the spin and is usually as large or larger. The real moments on plutonium, and their order, may be quite different, or they may vanish. With five 5f electrons plutonium's real moment is about 1 μB at most, and with six it is zero, so a larger spin here doesn't mean a larger real moment.", "With spin–orbit coupling a gap in r²SCAN+U is usually too narrow, so it needn't be nearer the real one than the gap without."], "caution": "Some of these results are doubtful; see the notes after them.", "structure": {"cell": {"a": 8.719, "c": 23.083}, "sites": [["Na", "9d", 0.5, 0, 0.5], ["Tl", "9e", 0.5, 0, 0], ["Pu", "3b", 0, 0, 0.5], ["Br", "6c", 0, 0, 0.2377], ["Br", "18h", 0.1674, 0.8326, 0.5717]], "relaxed_in": "r²SCAN+U (U = 1 eV on Pu)", "starting_structure": "a calculated one from the Alexandria database"}, "values": {"magnetic_order": "antiferromagnetic", "kind_of_order_is_decided_in_this_method": true, "net_moment_μB_per_formula_unit": 0.0, "site_moments_μB": {"Pu": [5.53, -5.53]}, "with_spin_orbit": {"sizes_of_spin_moments_μB": {"Pu": 5.31}}, "without_it_on_the_same_k_points": {"sizes_of_spin_moments_μB": {"Pu": 5.53}}, "list_of_orders": [{"order": "the ground state's order (spins opposed in 2/3 of the Pu–Pu pairs at 8.72 Å and 2/3 at 9.19 Å)", "energy_meV_per_magnetic_atom": -1.5}, {"order": "spins opposed in none of the Pu–Pu pairs at 8.72 Å and all at 9.19 Å", "energy_meV_per_magnetic_atom": -1.4}, {"order": "spins opposed in 2/3 of the Pu–Pu pairs at 8.72 Å and 1/3 at 9.19 Å", "energy_meV_per_magnetic_atom": -1.0}, {"order": "parallel spins", "energy_meV_per_magnetic_atom": 0}]}, "ground_state": {"method": "r²SCAN+U", "program": "dft", "energy_above_hull_meV_per_atom": 64}, "notes_on_the_results": {"notes": ["By their coarse meshes of k-points, the list's energies can be several meV off.", "Spins are opposed in 2/3 of the Pu–Pu pairs at 8.72 Å and in 2/3 at 9.19 Å. The spins form alternating (012) layers, 6.3 Å apart. With its spins parallel, the net moment is 5.99 μB per formula unit, which counts the spin outside the spheres too. The spins lie 8.7 Å or more apart and hardly couple, so they would be paramagnetic at all but the lowest temperatures.", "This is the lowest state found from six collinear starts. The list's distances and energies, per Pu, are from rougher runs with fewer k-points, on the structure relaxed from parallel spins. With the full k-points, and relaxed only where that promised a gain, this state lies 1.6 meV per Pu below parallel spins. Relaxing this order promised next to no gain, so its structure is the one to which the parallel start relaxed.", "The electrons with a U may settle in several states, and this is the lowest that a search found in this cell."]}}